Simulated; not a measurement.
{"formula": "AgAuHF6", "space_group": "P1", "property": "magnetic ground state among collinear orders", "method": {"name": "r²SCAN", "program": "dft", "known_error": "On insulators without a U in our tests, it told rightly whether a magnet has a net moment or is an antiferromagnet in 124 of 135, missed measured ordered moments by 0.4 μB on average, and gave an order to 9 of 22 that really have none. Its competing phases and elements may have used any of our builds. Put on one zero, their energies agreed within 0.13 meV per atom in nine of ten, but about one magnetic run in fifty ended in another state."}, "notes": ["The moments are spins alone, and a site's is that within a sphere whose radius is about 0.4 of its atom's shortest bond.", "A label such as F5 counts that element's sites, in the structure's order.", "The values with spin–orbit coupling rest on a further run, with no atom moved and the spins started along c. All the others leave it out."], "caution": "Some of these results are doubtful; see the notes after them.", "values": {"magnetic_order": "antiferromagnetic", "kind_of_order_is_decided_in_this_method": true, "net_moment_μB_per_formula_unit": 0.0, "site_moments_μB": {"Ag": [0.55, -0.55], "F5": [0.06, -0.06], "F4": [0.12, -0.12], "F3": [0.03, -0.03], "F1": [0.08, -0.08]}, "with_spin_orbit": {"sizes_of_spin_moments_μB": {"Ag": 0.54}}, "without_it_on_the_same_k_points": {"sizes_of_spin_moments_μB": {"Ag": 0.55}}, "list_of_orders": [{"order": "the ground state's order (spins opposed in all of the Ag–Ag pairs at 4.75 Å, none at 4.77 Å and none at 5.87 Å)", "energy_meV_per_magnetic_atom": -1.0}, {"order": "spins opposed in all of the Ag–Ag pairs at 4.75 Å, none at 4.77 Å and all at 5.87 Å", "energy_meV_per_magnetic_atom": -0.8}, {"order": "spins opposed in none of the Ag–Ag pairs at 4.75 Å, all at 4.77 Å and none at 5.87 Å", "energy_meV_per_magnetic_atom": -0.1}, {"order": "spins opposed in none of the Ag–Ag pairs at 4.75 Å, all at 4.77 Å and all at 5.87 Å", "energy_meV_per_magnetic_atom": 0.0}, {"order": "parallel spins", "energy_meV_per_magnetic_atom": 0}]}, "structure": {"cell": {"a": 4.77, "b": 4.752, "c": 5.865, "alpha": 107.53, "beta": 97.26, "gamma": 92.25}, "sites": [["Ag", "1a", 0, 0, 0], ["Au", "1a", 0.5273, 0.685, 0.3409], ["H", "1a", 0.4696, 0.1791, 0.8259], ["F", "1a", 0.2951, 0.6951, 0.0422], ["F", "1a", 0.2633, 0.3778, 0.3556], ["F", "1a", 0.275, 0.0807, 0.743], ["F", "1a", 0.7228, 0.2953, 0.9441], ["F", "1a", 0.7975, 0.9891, 0.316], ["F", "1a", 0.7531, 0.6682, 0.6301]], "relaxed_in": "r²SCAN", "starting_structure": "a calculated one from the Alexandria database"}, "ground_state": {"method": "r²SCAN", "program": "dft", "energy_above_hull_meV_per_atom": 35}, "notes_on_the_results": {"notes": ["By their coarse meshes of k-points, the list's energies can be several meV off.", "Spins are opposed in all of the Ag–Ag pairs at 4.75 Å and in none at 4.77 Å. The spins form alternating (010) layers, 4.5 Å apart.", "This is the lowest state found from 13 collinear starts. The list's distances and energies, per Ag, are from rougher runs with fewer k-points, on the structure relaxed from parallel spins. With the full k-points, and relaxed only where that promised a gain, this state lies 1.0 meV per Ag below parallel spins. Relaxing this order promised next to no gain, so its structure is the one to which the parallel start relaxed. The list leaves out further states, from +0.4 up.", "Without a U, the gap in r²SCAN of a compound with moments on an open d shell can be several times too narrow."]}}